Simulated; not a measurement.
{"formula": "BaMg9Ga2", "space_group": "I4_1/amd", "property": "electric field gradients and quadrupole couplings", "method": {"name": "r²SCAN", "program": "dft", "known_error": "In our tests on 74 crystals, 83 quadrupole couplings of various elements lay typically 10% from the measured ones, and within 25% four times in five, though small ones can be far off."}, "notes": ["The gradients are for atoms at rest. Vzz is the tensor's principal value of largest size. A coupling is the size of eQVzz/h, for the isotope's tabulated quadrupole moment Q (Stone, IAEA, INDC(NDS)-0833, 2021). A site's number counts its element's sites in the structure's order."], "caution": "Some of these results are doubtful; see the notes after them.", "structure": {"origin_choice": 2, "cell": {"a": 12.061, "c": 7.851}, "sites": [["Ba", "4a", 0, 0.75, 0.125], ["Mg", "4b", 0, 0.25, 0.375], ["Mg", "32i", 0.1238, 0.0499, 0.1882], ["Ga", "8d", 0, 0, 0.5]], "relaxed_in": "r²SCAN", "starting_structure": "a calculated one from the Alexandria database"}, "values": {"sites": {"Ba": {"Vzz_1e21_V_per_m2": -2.62, "asymmetry": 0.0, "isotope": "137Ba", "quadrupole_coupling_size_MHz": 14.9, "highest_NQR_line_MHz": 7.47}, "Mg1": {"Vzz_1e21_V_per_m2": -0.06, "asymmetry": 0.0, "isotope": "25Mg", "quadrupole_coupling_size_MHz": 0.271, "highest_NQR_line_MHz": 0.081}, "Mg2": {"Vzz_1e21_V_per_m2": -0.59, "asymmetry": 0.31, "isotope": "25Mg", "quadrupole_coupling_size_MHz": 2.83, "highest_NQR_line_MHz": 0.833}, "Ga": {"Vzz_1e21_V_per_m2": -3.21, "asymmetry": 0.38, "Vzz_axis": "at right angles to c", "isotope": "69Ga", "quadrupole_coupling_size_MHz": 13.3, "highest_NQR_line_MHz": 6.79}}}, "ground_state": {"method": "r²SCAN", "program": "dft", "energy_above_hull_meV_per_atom": 23, "magnetic_order": "none"}, "notes_on_the_results": {"notes": ["By Löwdin's projections, Ga's p orbital along the axis of Vzz holds 1.31 electrons, and the two across it 1.22 each on average. These counts move charge from anions to cations, so they compare only between sites with like neighbours, and to about 0.03 electron. In our tests an imbalance of under 0.2 electron followed the gradient poorly.", "At Ba, Mg1 and Mg2, a coarser mesh of k-points may change the gradient by up to a quarter, or by 0.04 × 10²¹ V/m² where it is small."]}, "run_times": {"this_property": ["r²SCAN single point with electric field gradients, 2 runs (24 atoms): 26 s (160 k-points) and 38 s (320 k-points) on 16 vCPUs (Intel Xeon).", "r²SCAN single point (24 atoms, 160 k-points): 21 s on 16 vCPUs (Intel Xeon).", "Together these used 23 vCPU-minutes."]}}